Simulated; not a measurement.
{"reaction": "SeEt2 → SeHEt + C2H4", "what": "β-Hydride elimination from Et in diethylselenium, in the gas", "ligands": {"Et": "ethyl"}, "about": "Each species is calculated as one uncharged molecule in vacuum, in its lowest form found, whatever its form in a real solid, liquid or vapour. Molecules are chosen to fill series, and some have never been made.", "series": ["β-Hydride elimination from Et in MEt2, in the gas", "β-Hydride elimination from X in SeX2, in the gas"], "method": {"program": "The DFT code, in Gaussian basis sets, with all electrons and scalar relativity (X2C).", "structures": "Shapes, conformers and spins were searched with the learned potential OrbMol-v2. The lowest few of each spin were then relaxed in PBE0-D3(BJ), which also gave the harmonic vibrations. That used x2c-TZVPPall on C and H, and the energies' basis on other atoms.", "energies": "Single points on those structures, each with a search for lower electronic states, in x2c-TZVPPall (quadruple zeta from K on) with added diffuse functions, and with no counterpoise correction. Open shells are unrestricted, and so is a singlet where that lowers it. Each species has the spin that is lowest in ωB97M-V, which is the main method. ωB97M(2) is a double hybrid.", "CCSD(T)": "On restricted Hartree–Fock orbitals, in x2c-TZVPPall, plus MP2's change on going to x2c-QZVPPall with added diffuse functions. Hf to Hg instead have cc-pwCVTZ-PP and cc-pwCVQZ-PP, with core potentials. The valence is correlated, with any shells just under it, and the rest is frozen. It isn't extrapolated to a complete basis.", "thermal_terms": "An ideal gas at 1 bar, of rigid rotors with PBE0-D3(BJ)'s unscaled harmonic vibrations. The entropy of modes under about 100 cm⁻¹ is damped by Grimme's formula. Only one conformer counts, so entropies and free energies of floppy molecules are rough. All the methods share these terms, and the spin–orbit shift.", "charges_and_bond_orders": "Intrinsic charges and spin populations come from the DFT code's own form of intrinsic atomic orbitals, and bond orders are Wiberg–Mayer indices in similar orbitals.", "spin_orbit_coupling": "Only degenerate radicals' first-order lowering is counted, from their PBE0 orbitals, or for a free atom from the DFT code's built-in PBE atom."}, "check_against_measurements": "This kind of step is unchecked, as the check had no such case. On 16 measured enthalpies of reductive elimination (of H2, CH4, SiH4 or a halogen, mostly from groups 13 and 14), ωB97M-V is off by a mean of 11 kJ/mol (3.7%), and passes the marks that were set beforehand.", "check_of_the_search": "Of 139 random reactions that were searched again, with 2.5 times the effort and other random starts, 0 of 263 species and 2 of 32 saddles came out over 4 kJ/mol lower. The largest fall in a barrier was 41 kJ/mol (13%). The reaction enthalpies moved by a mean of 0.1 kJ/mol (0.04%). That leaves out 1 whose repeat hadn't ended.", "products_less_reactants": {"enthalpy_at_298_K_kJ_per_mol": {"ωB97M-V": 93.4, "PBE0-D3(BJ)": 107.5, "r²SCAN-D4": 98.9, "ωB97M(2)": 96.5, "CCSD(T)": 91.6}, "agreement": "The 5 values agree on its sign. They span 16 kJ/mol, or 17% of ωB97M-V's.", "its_parts_kJ_per_mol": {"ωB97M-V electronic energy": 110.0, "spin–orbit shift": 0.0, "PBE0-D3(BJ) zero-point energy": -19.9, "heating to 298 K": 3.3}, "PBE0-D3(BJ)_entropy_at_298_K_J_per_mol_K": 166, "ωB97M-V_Gibbs_energy_at_1_bar_kJ_per_mol": {"298 K": 44, "500 K": 9, "700 K": -25}, "D3(BJ)_dispersion's_part_of_PBE0's_value_kJ_per_mol": 10.9}, "barrier": {"path": "One step, in the reactant's spin, in which a hydrogen moves from the ligand's β carbon to the centre, through a four-membered ring. No other mechanism was searched, and one may be faster.", "search": "It's the lowest found in 24 tries with the learned potential OrbMol-v2, refined in PBE0-D3(BJ). Only the potential's own saddle, which lies close by, was followed downhill to both sides.", "check_against_measurements": "This reaction counts as unchecked, as the check had too few cases like it. A check on 9 measured activation energies (of β-hydride elimination from alkyls of B, Al and Ga, and of the decay of SiH4, Si2H6 and GeH4) missed its marks, as only 5 gave a saddle in PBE0. With ωB97M-V added for such saddles, 9 of the same cases give one, and ωB97M-V is off by a mean of 10 kJ/mol (6.3%), and most on Si2H6, whose saddle lies under its products. Its changes between like molecules are 83% off, and too few are clear for a verdict.", "from_the_separate_reactants_to_the_saddle_without_tunnelling": {"enthalpy_at_298_K_kJ_per_mol": {"ωB97M-V": 265.7, "PBE0-D3(BJ)": 246.2, "r²SCAN-D4": 227.9, "ωB97M(2)": 265.1, "CCSD(T)": 250.6}, "agreement": "The 5 values agree on its sign. They span 38 kJ/mol, or 14% of ωB97M-V's.", "its_parts_kJ_per_mol": {"ωB97M-V electronic energy": 286.9, "spin–orbit shift": 0.0, "PBE0-D3(BJ) zero-point energy": -22.2, "heating to 298 K": 1.0}, "PBE0-D3(BJ)_entropy_at_298_K_J_per_mol_K": 12, "ωB97M-V_Gibbs_energy_at_1_bar_kJ_per_mol": {"298 K": 262, "500 K": 260, "700 K": 258}, "D3(BJ)_dispersion's_part_of_PBE0's_value_kJ_per_mol": 4.0}, "saddle_in_PBE0-D3(BJ)": {"imaginary_wavenumber_cm⁻¹": 856, "breaking": [{"bond": "C–H", "length_Å": 1.321, "order": 0.48}, {"bond": "Se–C", "length_Å": 2.681, "order": 0.53}], "forming": [{"bond": "Se–H", "length_Å": 1.779, "order": 0.47}], "moving_hydrogen's_intrinsic_charge_e": 0.17, "centre's_intrinsic_charge_e": -0.13, "atoms_Å": "Se 0.000 0.000 0.000; C 0.909 -1.765 -2.160; C 1.367 -0.637 -1.261; H 0.061 -1.457 -2.774; H 1.712 -2.084 -2.831; H 0.593 -2.629 -1.574; H 1.691 0.236 -1.830; H 2.212 -0.934 -0.635; C -2.176 1.302 1.128; C -1.594 0.494 2.099; H -2.035 2.376 1.214; H -1.415 1.076 0.073; H -3.131 0.988 0.717; H -0.831 0.873 2.765; H -1.929 -0.520 2.262"}}, "rates": {"method": "Transition-state theory for this one path, with no tunnelling or recrossing. It's capped where the step or its reverse would outrun the collisions of hard spheres 5 Å across. It's the forward rate alone, in the high-pressure limit, so a small molecule at a reactor's pressure can be far slower, and a surface far faster. The rates aren't checked against measurements, and an error of 10 kJ/mol changes one 8-fold at 300 °C. The methods share their entropies, whose error can be tenfold too, and isn't in the spread.", "200 °C": {"log10_of_the_rate_per_s": {"ωB97M-V": -15.7, "PBE0-D3(BJ)": -13.6, "r²SCAN-D4": -11.6, "ωB97M(2)": -15.7, "CCSD(T)": -14.1}, "spread_across_methods_in_powers_of_ten": 4.2, "in_ωB97M-V": {"set_by": "the saddle", "ΔH_kJ_per_mol": 267, "log10_of_the_prefactor_of_exp(−ΔH/RT)_per_s": 13.7}}, "300 °C": {"log10_of_the_rate_per_s": {"ωB97M-V": -10.5, "PBE0-D3(BJ)": -8.8, "r²SCAN-D4": -7.1, "ωB97M(2)": -10.5, "CCSD(T)": -9.2}, "spread_across_methods_in_powers_of_ten": 3.4, "in_ωB97M-V": {"set_by": "the saddle", "ΔH_kJ_per_mol": 267, "log10_of_the_prefactor_of_exp(−ΔH/RT)_per_s": 13.8}}, "400 °C": {"log10_of_the_rate_per_s": {"ωB97M-V": -6.9, "PBE0-D3(BJ)": -5.4, "r²SCAN-D4": -3.9, "ωB97M(2)": -6.8, "CCSD(T)": -5.7}, "spread_across_methods_in_powers_of_ten": 2.9, "in_ωB97M-V": {"set_by": "the saddle", "ΔH_kJ_per_mol": 267, "log10_of_the_prefactor_of_exp(−ΔH/RT)_per_s": 13.9}}}, "species": [{"species": "SeEt2", "name": "diethylselenium", "formula": "C4H10Se", "spin": "singlet", "starts_relaxed": {"by the learned potential": 32, "by DFT, until clearly higher": 3}, "in_PBE0-D3(BJ)": {"bonds_to_the_centre": [{"ligand": "Et", "count": 2, "distances_Å": {"Se–C": 1.952}, "bond_order": 0.99, "relaxed_force_constant_N_per_m": 246, "ligand's_intrinsic_charge_e": -0.05}], "angles_degrees": {"C–Se–C": [99]}, "centre's_charge_e": {"intrinsic": 0.11, "Bader": 0.14}, "dipole_moment_D": 1.65, "highest_filled_level_eV": -5.96, "orbital_gap_eV": 5.75, "zero_point_energy_kJ_per_mol": 346.8, "entropy_at_298_K_J_per_mol_K": 358, "strongest_harmonic_infrared_bands_[cm⁻¹,km/mol]": [[1253, 25], [3043, 56], [3077, 19], [3112, 49], [3141, 40]], "atoms_Å": "Se 0.000 0.000 0.000; C 0.065 -2.285 1.816; C 0.123 -0.775 1.788; H -0.844 -2.653 1.338; H 0.084 -2.650 2.847; H 0.918 -2.728 1.299; H 1.029 -0.396 2.261; H -0.725 -0.334 2.313; C 2.866 -0.551 -0.117; C 1.557 -0.853 -0.812; H 3.047 0.524 -0.069; H 2.877 -0.938 0.903; H 3.699 -1.016 -0.651; H 1.552 -0.469 -1.833; H 1.367 -1.925 -0.867"}}, {"species": "SeHEt", "name": "ethylhydridoselenium", "formula": "C2H6Se", "spin": "singlet", "starts_relaxed": {"by the learned potential": 24, "by DFT, until clearly higher": 2}, "in_PBE0-D3(BJ)": {"bonds_to_the_centre": [{"ligand": "H", "count": 1, "distances_Å": {"Se–H": 1.467}, "bond_order": 0.98, "relaxed_force_constant_N_per_m": 344, "ligand's_intrinsic_charge_e": 0.06}, {"ligand": "Et", "count": 1, "distances_Å": {"Se–C": 1.957}, "bond_order": 1.0, "relaxed_force_constant_N_per_m": 242, "ligand's_intrinsic_charge_e": -0.02}], "angles_degrees": {"C–Se–H": [95]}, "centre's_charge_e": {"intrinsic": -0.04, "Bader": 0.15}, "dipole_moment_D": 1.55, "highest_filled_level_eV": -6.46, "orbital_gap_eV": 6.08, "zero_point_energy_kJ_per_mol": 192.7, "entropy_at_298_K_J_per_mol_K": 304, "strongest_harmonic_infrared_bands_[cm⁻¹,km/mol]": [[1269, 28], [2422, 18], [3042, 27], [3114, 24], [3150, 15]], "atoms_Å": "Se 0.000 0.000 0.000; H -1.446 -0.245 0.025; C -0.427 -0.285 -2.871; C 0.019 0.710 -1.824; H -0.355 0.155 -3.870; H 0.190 -1.184 -2.847; H -1.463 -0.587 -2.713; H -0.586 1.615 -1.835; H 1.058 1.006 -1.970"}}, {"species": "C2H4", "name": "ethylene", "formula": "C2H4", "smiles": "C=C", "spin": "singlet"}], "run_times": ["search over shapes, conformers and spins, with the learned potential OrbMol-v2, 3 runs (6 to 15 atoms): 14 to 53 s each on 4 vCPUs (AMD EPYC).", "PBE0-D3(BJ) relaxations and vibrations, in the DFT code, 3 runs (6 to 15 atoms): 10 to 179 s each on 4 vCPUs (AMD EPYC).", "single points in four functionals, with PBE0's charges and bond orders, in the DFT code, 4 runs (6 to 15 atoms): 17 to 223 s each on 4 vCPUs (AMD EPYC).", "CCSD(T) in a triple-zeta basis, and MP2 in a quadruple-zeta one, in the DFT code, 2 runs (15 atoms): 65 to 71 s each on 16 vCPUs (AMD EPYC).", "CCSD(T) in a triple-zeta basis, and MP2 in a quadruple-zeta one, in the DFT code (9 atoms): 19 s on 8 vCPUs (AMD EPYC).", "CCSD(T) in a triple-zeta basis, and MP2 in a quadruple-zeta one, in the DFT code (6 atoms): 5 s on 4 vCPUs (AMD EPYC).", "search for the saddle point, with the learned potential OrbMol-v2 (15 atoms): 266 s on 4 vCPUs (AMD EPYC).", "PBE0-D3(BJ) saddle search and vibrations, in the DFT code (15 atoms): 89 s on 4 vCPUs (AMD EPYC)."]}